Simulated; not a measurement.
{"formula": "Ca3Ni6Pd2Pt", "space_group": "R-3m", "property": "Bader charges", "method": {"name": "r²SCAN, with Bader's analysis of the density", "program": "our DFT code", "known_error": "In our tests on over 100 crystals, our DFT code's and VASP's mean charges of an element differed by 0.01 e in the median, and by about 0.3 e at most, in perchlorates, where our DFT code's match a calculation with all the electrons."}, "notes": ["Sites are numbered by element in the order of the structure's list, and are given only where an element's atoms differ by 0.05 e or more.", "A Bader charge is not an oxidation state: in a salt it's usually smaller, and in an alloy it also counts how the atoms share the space.", "Our own script averages the atoms' charges, and gives any maximum of the density on a bond between two like atoms of a non-metal or metalloid to those atoms.", "Electrons between the atoms, as in an electride, count as an atom's unless the density has a maximum there.", "The values leave out spin–orbit coupling.", "The remaining notes are on the crystal's structure and ground state.", "r²SCAN can give a metal moments that are too large, or that the real one lacks, and can choose the wrong order."], "caution": "The crystal's structure or ground state is in some doubt; see the notes after the results.", "values": {"mean_charges_e": {"Ca": 1.34, "Ni": -0.27, "Pd": -0.57, "Pt": -1.27}, "charges_of_unlike_sites_e": {"Ca1": 1.39, "Ca2": 1.31}, "mean_basin_volumes_Å3": {"Ca": 12.5, "Ni": 15.0, "Pd": 17.9, "Pt": 23.1}}, "structure": {"cell": {"a": 5.029, "c": 25.504}, "sites": [["Ca", "3a", 0, 0, 0], ["Ca", "6c", 0, 0, 0.1395], ["Ni", "18h", 0.1656, 0.8344, 0.2504], ["Pd", "6c", 0, 0, 0.3325], ["Pt", "3b", 0, 0, 0.5]], "relaxed_in": "r²SCAN", "starting_structure": "a calculated one from the Open Quantum Materials Database"}, "ground_state": {"method": "r²SCAN", "program": "our DFT code", "energy_above_hull_meV_per_atom": 55, "magnetic_order": "ferromagnetic", "kind_of_order_is_decided_in_this_method": false}, "notes_on_the_results": {"notes": ["The remaining notes are on the crystal's structure and ground state.", "The magnetic order is undecided, since the lowest states are too close to rank with confidence."]}, "run_times": {"this_property": ["Our DFT code, r²SCAN single point with Bader charges (12 atoms, 512 k-points, spin-polarised): 27 s on 16 vCPUs (AMD EPYC)."]}}